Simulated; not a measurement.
{"material": "amorphous SiO₂/largely crystalline HfO₂ with an oxide layer of 75% Ta and 25% Li", "family": "dipole layers between amorphous silica and largely crystalline hafnia", "design": {"dopant": "Li", "codopant": "Ta", "share": 75}, "added_cations_1e14_per_cm2": {"Li": 1.81, "Ta": 5.44}, "method": "Learned potentials made this structure. NEP89 quenched the two films, and PET-MAD relaxed them, and then, with every mass set to 25 u, melted the middle of the stack at 5000 K, held it at 3200 K for 4.5 ps, cooled it to 1400 K in 9 ps and then to 100 K, and relaxed it. r²SCAN at 500 eV (PAW, Γ point, dipole correction) then relaxed it for up to 12 steps, towards 0.12 eV/Å. Atoms tagged 0 stayed where the potentials put them, and those tagged 2 moved as one body. The undoped stacks' and crystalline oxides' values were calculated beforehand in the DFT code, with the same PAW files. A threshold shift is the vacuum step of a blank, which is the same stack with a layer of HfO₂, less this stack's.", "check_against_measurements": "This method missed its check: for six elements, differences between mean shifts were 0.32 V off, where 0.25 was allowed and predicting no change gives 0.44. That supports a large change's direction, and not its size. The other quantities are unchecked. No measured shift was compared for Li.", "limits": "There is no silicon channel, gate metal or fixed charge, and the layer was put at the interface by hand. The potentials have no explicit long-range electrostatics. PET-MAD's energies favour large dipoles more than r²SCAN's do, so it probably exaggerates differences between layers. The slab's free faces can set its gap. The melt's height is fixed by an assumed volume for each oxide, which the added thickness mostly repeats.", "note": "This is one small glass. Its step scatters from glass to glass by 0.6 to 1.2 V, depending on the layer, so only the mean of many is a prediction. A state's shares are as the DFT code divides it among the atoms, and another division would give other shares.", "zero_of_the_shifts": "The blank only adds HfO₂ to HfO₂, which should shift nothing, yet its vacuum step lies 0.26 ± 0.05 V from that of the stack with no layer, for an unknown cause. So the zero of these shifts is unsure by about that much, and those from the blank were mostly more negative than the measured ones.", "threshold_shift_of_all_cells_V": {"mean": -0.517, "standard_error": 0.08, "cells": 126, "mean_from_the_stack_with_no_layer": -0.257}, "r2SCAN": {"vacuum_step_hafnia_less_silica_eV": -1.242, "slab_gap_eV": 4.014, "highest_filled_state_shares": {"Si": 0.0, "O": 0.95, "Hf": 0.05, "Ta": 0.0, "Li": 0.0}, "lowest_empty_state_shares": {"Si": 0.0, "O": 0.35, "Hf": 0.1, "Ta": 0.55, "Li": 0.0}, "threshold_shift_V": -0.542, "largest_force_left_eV_per_angstrom": 0.067, "dopants": {"Li": {"effective_coordination_number": 3.66, "oxygen_bond_angstrom": 1.974, "share_of_its_oxygens_on_Si": 0.5, "share_of_its_oxygens_on_Hf": 0.62}, "Ta": {"effective_coordination_number": 5.36, "oxygen_bond_angstrom": 1.951, "share_of_its_oxygens_on_Si": 0.25, "share_of_its_oxygens_on_Hf": 0.68}}, "Si_O_Si_bridges": 42, "oxygens_on_one_Si": 12, "O_O_bonds": 0}, "structure_from_the_learned_potentials": {"cell_angstrom": [10.5, 10.5, 29.0], "elements": "Si Si Si O O Si O Si O O O O O Si O Si O Si O O O Si O O Si O O O O O Si Si Si O Si Si O Si O O O O Si O Si O O O O O Si Si O O O Si Si O O O Si O O Si O O O O O O O O O O Hf O Hf Hf Hf O O Hf O O O O O O Hf Hf O Hf Hf O O Hf Hf O O Hf Hf Hf O O O Hf O Hf O Hf Hf O O O O O Hf O O Hf O O O O O O O O O O Hf O O O O O Hf O O Hf O O O Hf Ta O O Li O Ta Ta O O Li O O O O O O O Ta O O Ta O O Ta", "tags": "011111111000010101011101111100100011001111100111110000000001000010010111211122221121122112212122121221212111221211121122111121211211222121222221111111111111111111111111", "positions_angstrom": [[6.223, 4.49, 6.461], [6.002, 4.509, 9.54], [8.221, 2.653, 10.748], [3.426, 2.652, 11.875], [8.966, 7.743, 12.924], [1.31, 5.634, 10.664], [1.042, 4.704, 9.404], [9.876, 6.016, 15.674], [0.007, 6.018, 11.593], [4.187, 0.811, 5.81], [7.568, 8.087, 5.912], [6.368, 3.982, 7.988], [7.666, 4.291, 5.713], [4.984, 6.417, 13.373], [9.73, 7.758, 7.393], [4.234, 1.227, 11.95], [4.166, 2.169, 8.004], [5.243, 1.775, 14.652], [9.373, 4.705, 7.647], [8.497, 2.866, 12.343], [2.023, 8.222, 12.993], [3.311, 8.859, 12.243], [4.89, 8.663, 6.265], [8.784, 7.225, 15.71], [9.582, 7.411, 11.491], [6.246, 6.074, 9.997], [8.471, 7.181, 10.337], [6.678, 9.09, 10.406], [3.679, 10.112, 8.104], [10.27, 10.38, 7.12], [7.274, 10.327, 9.436], [9.988, 9.17, 8.134], [6.169, 7.696, 6.721], [6.127, 0.39, 8.286], [6.958, 7.546, 9.822], [3.798, 4.194, 11.519], [9.416, 6.224, 5.363], [9.2, 7.764, 5.858], [9.46, 3.217, 9.824], [2.331, 4.933, 11.695], [4.426, 6.12, 14.863], [0.134, 8.559, 11.056], [1.481, 8.464, 10.139], [8.571, 9.499, 8.811], [10.389, 3.931, 8.66], [6.254, 8.141, 15.877], [7.848, 1.103, 10.288], [6.903, 3.551, 10.458], [1.921, 6.926, 9.974], [4.974, 0.458, 15.596], [9.216, 4.729, 6.017], [3.746, 9.859, 6.484], [6.428, 7.874, 8.344], [5.076, 3.48, 5.855], [2.205, 9.547, 5.943], [0.645, 10.102, 5.787], [0.906, 2.618, 6.118], [0.977, 9.071, 8.754], [0.717, 1.18, 5.315], [4.444, 4.264, 10.023], [3.995, 2.358, 6.384], [5.842, 6.102, 6.422], [2.51, 2.918, 5.992], [4.596, 0.791, 8.766], [4.594, 0.904, 10.387], [0.59, 2.769, 7.738], [10.373, 3.712, 5.441], [2.837, 9.108, 10.702], [10.183, 8.895, 5.092], [5.565, 4.289, 17.084], [5.374, 1.561, 13.033], [4.776, 5.041, 12.508], [9.833, 4.61, 22.086], [3.568, 10.41, 12.653], [8.296, 3.365, 14.298], [3.621, 2.964, 17.944], [1.084, 0.475, 22.379], [6.333, 8.384, 23.476], [2.829, 3.137, 23.478], [6.333, 9.857, 22.086], [6.33, 9.79, 17.81], [6.013, 6.01, 16.116], [6.332, 1.885, 21.893], [1.106, 0.539, 20.114], [9.819, 8.57, 18.274], [4.581, 1.84, 23.851], [1.082, 1.845, 23.851], [4.592, 0.596, 20.199], [6.288, 10.042, 19.763], [9.832, 3.139, 23.478], [2.834, 9.86, 22.092], [9.802, 7.319, 19.865], [6.329, 3.136, 23.478], [7.408, 6.563, 17.797], [1.083, 7.093, 23.852], [9.836, 8.388, 23.48], [2.989, 1.872, 19.692], [2.833, 1.888, 21.892], [3.214, 8.731, 15.303], [4.582, 0.473, 22.378], [4.58, 5.722, 22.371], [4.655, 9.296, 16.56], [6.336, 7.134, 21.889], [10.163, 5.617, 17.234], [8.078, 1.841, 23.849], [7.985, 8.484, 17.382], [4.903, 6.606, 17.946], [9.474, 1.757, 19.368], [8.083, 7.09, 23.845], [1.082, 5.727, 22.375], [6.411, 6.769, 19.675], [1.078, 4.287, 23.904], [6.405, 4.621, 19.328], [1.445, 3.725, 16.755], [4.534, 5.94, 20.296], [4.581, 4.282, 23.899], [3.27, 7.458, 19.526], [0.57, 5.765, 20.014], [9.838, 1.89, 21.894], [2.833, 8.386, 23.478], [1.308, 3.055, 19.473], [5.053, 8.415, 19.974], [0.128, 9.8, 14.174], [8.082, 0.53, 20.272], [8.081, 4.283, 23.9], [8.262, 6.036, 20.303], [9.835, 9.86, 22.091], [8.458, 9.702, 15.727], [7.698, 4.71, 15.909], [6.332, 4.607, 22.086], [1.22, 9.768, 18.452], [2.655, 5.534, 18.571], [4.584, 7.088, 23.844], [2.831, 7.137, 21.891], [9.843, 7.139, 21.892], [2.502, 0.874, 17.824], [8.081, 5.722, 22.373], [3.192, 8.89, 18.061], [2.829, 4.61, 22.089], [8.082, 0.472, 22.378], [4.585, 9.53, 23.903], [8.081, 9.532, 23.904], [1.085, 9.536, 23.908], [7.724, 4.102, 17.883], [1.428, 8.511, 14.797], [10.134, 0.72, 17.753], [9.534, 3.779, 18.877], [6.098, 3.217, 20.59], [9.771, 4.866, 14.516], [10.088, 0.355, 15.707], [0.86, 4.581, 18.485], [6.818, 9.61, 13.378], [6.582, 2.59, 14.929], [0.727, 5.412, 13.427], [4.469, 7.734, 12.525], [1.318, 1.282, 15.434], [1.353, 8.208, 19.776], [0.89, 9.373, 16.463], [9.275, 1.953, 15.189], [4.291, 3.38, 20.17], [6.583, 6.655, 13.768], [7.635, 8.338, 14.202], [7.683, 8.439, 19.578], [3.864, 2.629, 15.055], [4.455, 4.581, 18.663], [0.781, 6.759, 15.091], [7.751, 2.212, 18.338], [2.56, 2.274, 16.393]]}, "structure_after_r2SCAN": {"cell_angstrom": [10.5, 10.5, 29.0], "elements": "Si Si Si O O Si O Si O O O O O Si O Si O Si O O O Si O O Si O O O O O Si Si Si O Si Si O Si O O O O Si O Si O O O O O Si Si O O O Si Si O O O Si O O Si O O O O O O O O O O Hf O Hf Hf Hf O O Hf O O O O O O Hf Hf O Hf Hf O O Hf Hf O O Hf Hf Hf O O O Hf O Hf O Hf Hf O O O O O Hf O O Hf O O O O O O O O O O Hf O O O O O Hf O O Hf O O O Hf Ta O O Li O Ta Ta O O Li O O O O O O O Ta O O Ta O O Ta", "tags": "011111111000010101011101111100100011001111100111110000000001000010010111211122221121122112212122121221212111221211121122111121211211222121222221111111111111111111111111", "positions_angstrom": [[6.223, 4.49, 6.461], [6.03, 4.504, 9.538], [8.242, 2.636, 10.715], [3.488, 2.642, 11.893], [9.078, 7.707, 12.883], [1.378, 5.634, 10.603], [1.072, 4.708, 9.353], [10.08, 5.984, 15.556], [0.067, 6.0, 11.516], [4.187, 0.811, 5.81], [7.568, 8.087, 5.912], [6.368, 3.982, 7.988], [7.666, 4.291, 5.713], [5.106, 6.412, 13.294], [9.73, 7.758, 7.393], [4.289, 1.213, 11.937], [4.166, 2.169, 8.004], [5.393, 1.77, 14.572], [9.373, 4.705, 7.647], [8.582, 2.831, 12.291], [2.174, 8.108, 12.851], [3.44, 8.828, 12.145], [4.89, 8.663, 6.265], [8.957, 7.162, 15.605], [9.655, 7.395, 11.437], [6.288, 6.065, 9.99], [8.51, 7.196, 10.312], [6.682, 9.084, 10.398], [3.679, 10.112, 8.104], [10.27, 10.38, 7.12], [7.272, 10.323, 9.429], [9.988, 9.17, 8.134], [6.169, 7.696, 6.721], [6.127, 0.39, 8.286], [6.983, 7.545, 9.813], [3.849, 4.176, 11.499], [9.416, 6.224, 5.363], [9.2, 7.764, 5.858], [9.479, 3.214, 9.811], [2.379, 4.917, 11.649], [4.558, 6.136, 14.793], [0.216, 8.544, 11.04], [1.553, 8.465, 10.108], [8.571, 9.499, 8.811], [10.389, 3.931, 8.66], [6.397, 8.085, 15.777], [7.859, 1.096, 10.268], [6.924, 3.542, 10.458], [1.997, 6.926, 9.922], [5.061, 0.501, 15.564], [9.216, 4.729, 6.017], [3.746, 9.859, 6.484], [6.428, 7.874, 8.344], [5.076, 3.48, 5.855], [2.205, 9.547, 5.943], [0.645, 10.102, 5.787], [0.906, 2.618, 6.118], [0.977, 9.071, 8.754], [0.717, 1.18, 5.315], [4.467, 4.252, 9.996], [3.995, 2.358, 6.384], [5.842, 6.102, 6.422], [2.51, 2.918, 5.992], [4.596, 0.791, 8.766], [4.618, 0.906, 10.375], [0.59, 2.769, 7.738], [10.373, 3.712, 5.441], [2.93, 9.112, 10.62], [10.183, 8.895, 5.092], [5.732, 4.184, 16.943], [5.487, 1.51, 12.961], [4.838, 5.028, 12.463], [10.038, 4.476, 21.926], [3.634, 10.376, 12.614], [8.483, 3.311, 14.228], [3.807, 2.834, 17.812], [1.289, 0.341, 22.219], [6.538, 8.249, 23.316], [3.034, 3.003, 23.318], [6.538, 9.723, 21.927], [6.508, 9.718, 17.678], [6.171, 5.935, 16.019], [6.537, 1.751, 21.733], [1.321, 0.4, 19.974], [10.003, 8.49, 18.161], [4.786, 1.706, 23.691], [1.288, 1.711, 23.691], [4.782, 0.476, 20.036], [6.497, 9.942, 19.626], [10.037, 3.005, 23.318], [3.039, 9.726, 21.932], [10.011, 7.165, 19.707], [6.534, 3.002, 23.318], [7.575, 6.485, 17.651], [1.288, 6.959, 23.692], [10.041, 8.254, 23.32], [3.172, 1.734, 19.541], [3.038, 1.753, 21.733], [3.4, 8.767, 15.127], [4.787, 0.339, 22.218], [4.785, 5.588, 22.211], [4.804, 9.268, 16.446], [6.541, 7.0, 21.729], [10.444, 5.622, 17.116], [8.283, 1.706, 23.689], [8.17, 8.404, 17.269], [5.082, 6.474, 17.822], [9.708, 1.669, 19.24], [8.288, 6.956, 23.685], [1.287, 5.593, 22.215], [6.6, 6.652, 19.53], [1.284, 4.153, 23.745], [6.581, 4.498, 19.198], [1.63, 3.583, 16.622], [4.718, 5.814, 20.148], [4.786, 4.148, 23.739], [3.467, 7.332, 19.38], [0.779, 5.607, 19.885], [10.044, 1.756, 21.734], [3.038, 8.252, 23.318], [1.429, 2.885, 19.308], [5.245, 8.296, 19.81], [0.309, 9.742, 14.042], [8.316, 0.406, 20.116], [8.286, 4.149, 23.74], [8.461, 5.91, 20.14], [10.04, 9.726, 21.931], [8.636, 9.641, 15.616], [7.877, 4.643, 15.792], [6.537, 4.473, 21.926], [1.407, 9.63, 18.318], [2.843, 5.394, 18.42], [4.789, 6.954, 23.685], [3.036, 7.003, 21.731], [10.048, 7.005, 21.732], [2.709, 0.73, 17.674], [8.286, 5.588, 22.214], [3.368, 8.75, 17.905], [3.034, 4.476, 21.93], [8.287, 0.338, 22.218], [4.79, 9.396, 23.743], [8.286, 9.398, 23.744], [1.29, 9.402, 23.748], [7.836, 3.933, 17.733], [1.61, 8.465, 14.655], [10.334, 0.633, 17.621], [9.7, 3.683, 18.632], [6.279, 3.093, 20.448], [9.967, 4.802, 14.43], [10.281, 0.283, 15.595], [1.034, 4.455, 18.324], [6.941, 9.59, 13.312], [6.767, 2.522, 14.845], [0.92, 5.354, 13.327], [4.624, 7.726, 12.413], [1.521, 1.177, 15.289], [1.545, 8.058, 19.625], [1.052, 9.271, 16.331], [9.471, 1.89, 15.094], [4.468, 3.256, 20.04], [6.71, 6.617, 13.655], [7.751, 8.316, 14.135], [7.865, 8.329, 19.436], [4.033, 2.666, 14.912], [4.628, 4.454, 18.535], [0.967, 6.707, 14.935], [7.924, 2.072, 18.232], [2.772, 2.155, 16.249]]}, "run_times": ["melt and quench of 2 cells with the learned potential PET-MAD, 64 runs (168 atoms): 2,199 to 11,601 s each on 4 vCPUs (AMD EPYC, Intel Xeon).", "r²SCAN relaxation, 127 runs (168 atoms): 124 to 690 s each on 16 vCPUs (AMD EPYC, Intel Xeon).", "HSE06 single point, 4 runs (168 atoms): 436 to 1,161 s each on 16 vCPUs (AMD EPYC, Intel Xeon)."]}